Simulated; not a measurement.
{"formula": "Ag5Au7", "space_group": "C2/m", "property": "Bader charges", "method": {"name": "r²SCAN, with Bader's analysis of the density", "program": "our DFT code", "known_error": "In our tests on over 100 crystals, our DFT code's and VASP's mean charges of an element differed by 0.01 e in the median, and by about 0.3 e at most, in perchlorates, where our DFT code's match a calculation with all the electrons."}, "notes": ["Sites are numbered by element in the order of the structure's list, and are given only where an element's atoms differ by 0.05 e or more.", "A Bader charge is not an oxidation state: in a salt it's usually smaller, and in an alloy it also counts how the atoms share the space.", "Our own script averages the atoms' charges, and gives any maximum of the density on a bond between two like atoms of a non-metal or metalloid to those atoms.", "Electrons between the atoms, as in an electride, count as an atom's unless the density has a maximum there.", "The values leave out spin–orbit coupling."], "structure": {"cell": {"a": 5.039, "b": 8.734, "c": 9.633, "beta": 99.74}, "sites": [["Ag", "2a", 0, 0, 0], ["Ag", "4h", 0, 0.1662, 0.5], ["Ag", "4i", 0.2491, 0, 0.7506], ["Au", "2d", 0, 0.5, 0.5], ["Au", "4g", 0, 0.3328, 0], ["Au", "8j", 0.248, 0.3336, 0.7484]], "relaxed_in": "r²SCAN", "starting_structure": "a calculated one from the Alexandria database"}, "values": {"mean_charges_e": {"Ag": 0.23, "Au": -0.16}, "charges_of_unlike_sites_e": {"Ag1": 0.26, "Ag2": 0.2, "Ag3": 0.24, "Au1": -0.22, "Au2": -0.14, "Au3": -0.16}, "mean_basin_volumes_Å3": {"Ag": 15.7, "Au": 18.6}}, "ground_state": {"method": "r²SCAN", "program": "our DFT code", "energy_above_hull_meV_per_atom": 6, "magnetic_order": "none"}, "notes_on_the_results": {"notes": ["The remaining notes are on the crystal's structure and ground state.", "The crystal's relaxation began in space group P-1 with 12 atoms in the primitive cell, and ended within 0.03 Å of the higher symmetry of space group C2/m."]}, "run_times": {"this_property": ["Our DFT code, r²SCAN single point with Bader charges (12 atoms, 500 k-points): 45 s on 16 vCPUs (Intel Xeon)."]}}